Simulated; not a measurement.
{"material": "monolayer WSSe (S side down) on Ni(111)", "family": "contacts to monolayer semiconductors", "design": {"channel": "S-down-WSSe", "contact": "Ni", "face": null}, "system": "monolayer WSSe (S side down) on Ni(111)", "channel": "WSSe (S side down)", "contact": "Ni", "contact_structure": "fcc", "contact_face": "(111)", "method": "One unstrained sheet on a slab of the contact, relaxed in r²SCAN+rVV10 by our DFT code, with 0.1 eV of Gaussian smearing, from a structure that the learned potential PET-MAD had chosen and relaxed. The free sheet's HSE06 band edges, with spin–orbit shifts from r²SCAN in VASP, are placed by the electrostatic potential at the sheet's innermost atoms. The values are the cells' weighted mean.", "check_against_measurements": {"summary": "Against published spectra of 18 monolayers on clean conductors (such as those of Bruix et al.), hole barriers were 0.20 eV off (root mean square, and 0.64 at worst), and the change from one channel to another 0.13 eV off, while three monolayer transistors' electron barriers (Xing et al. and Liu et al.) were 0.16 to 0.63 eV under the calculated ones. The change from one contact to another is much less sure: in those spectra it was 0.23 eV off, no better than predicting no change (0.20), and in devices, mostly of thicker flakes that were calculated as one sheet, it was 0.34 eV off against 0.42, a gain that rests on one laboratory's series, with only 5 of 14 large calculated changes measured at half their size or more. One more measured contact gave no result, as its relaxation didn't settle. A later comparison, with one spectrum each of MoSSe, WSSe, PtTe₂, phosphorene, arsenene and PbI₂ (such as that of Sakano et al.), was worse: their hole barriers were 0.38 eV off (0.73 for phosphorene), and a change of channel 0.41 eV, against 0.73 for predicting none. Beyond those, only the dichalcogenides of Mo and W, PtSe₂, InSe and GaSe were compared. The other properties, the metallic compounds and most of the other contacts weren't.", "properties": {"electron barrier": {"bar": "missed, with an error of 0.23 eV in a change of contact in spectra, against 0.20 for predicting no change, though it met the bar in devices and, over all the spectra, for a change of channel", "least_change_taken_as_resolved": "0.45 eV"}, "hole barrier": {"bar": "missed, with an error of 0.23 eV in a change of contact in spectra, against 0.20 for predicting no change, though it met the bar in devices and, over all the spectra, for a change of channel", "least_change_taken_as_resolved": "0.45 eV"}}, "failed": {"a barrier's change between two contacts, against spectra": "an error in a change of 0.23 eV, against a bar of 0.40 and 0.20 for predicting no change, though it beat that against devices"}}, "limits": "This is an ideal, clean and static contact to an undoped sheet, unlike a metal that is evaporated straight onto one. The free sheet's edges are moved rigidly, which leaves out the contact's screening of the gap and the mixing of their states. Barriers read from transistors can be far lower. Only pure Fe, Co and Ni have spin, and no charge density wave is looked for, though a contact's free top layer can relax into one. The sheet can shift one thin slab's work function by up to about 0.3 eV.", "notes": ["its edges are moved with the potential at its middle, so once carriers enter a band that lies on one side, the barriers can be off by about 0.3 eV"], "caution": "Some of these results are doubtful; see the notes after them.", "definitions": "The electron barrier is the sheet's conduction edge less the Fermi level, and the hole barrier the Fermi level less its valence edge. The spacing is between the two facing planes of atoms. The work of separation parts the two without letting either relax.", "free_sheet": {"structure": "Janus 2H", "lattice_A": [3.233, 3.233], "ionisation_energy_eV": 5.964, "electron_affinity_eV": 4.034}, "values": {"electron_barrier_eV": 0.717, "hole_barrier_eV": 1.213, "work_function_of_slab_underside_eV": 4.997, "vacuum_level_change_on_adding_sheet_eV": -0.969, "rigid_work_of_separation_J_per_m2": 1.21, "spacing_between_outer_planes_A": 2.091}, "cells": [{"contact_thickness": "5 planes", "contact_strains": [-0.0029, -0.0029], "area_A2": 36.21, "weight": 0.5, "values": {"electron_barrier_eV": 0.713, "hole_barrier_eV": 1.217, "work_function_of_slab_underside_eV": 4.995, "vacuum_level_change_on_adding_sheet_eV": -0.965, "rigid_work_of_separation_J_per_m2": 1.196, "spacing_between_outer_planes_A": 2.098}, "largest_force_eV_per_A": 0.024, "structure_from_learned_potential": {"cell_A": [[6.466, 0.0, 0.0], [-3.233, 5.6, 0.0], [0.0, 0.0, 27.255]], "symbols": ["W", "S", "Se", "W", "S", "Se", "W", "S", "Se", "W", "S", "Se", "Ni", "Ni", "Ni", "Ni", "Ni", "Ni", "Ni", "Ni", "Ni", "Ni", "Ni", "Ni", "Ni", "Ni", "Ni", "Ni", "Ni", "Ni", "Ni", "Ni", "Ni", "Ni", "Ni", "Ni", "Ni", "Ni", "Ni", "Ni", "Ni", "Ni", "Ni", "Ni", "Ni", "Ni", "Ni"], "positions_A": [[3.01, 2.576, 18.555], [3.015, 4.454, 16.971], [3.026, 4.434, 20.255], [1.401, 5.339, 18.558], [1.406, 7.224, 17.074], [1.407, 7.226, 20.241], [6.278, 2.561, 18.555], [6.24, 4.404, 16.969], [6.25, 4.42, 20.253], [4.64, 5.359, 18.546], [4.669, 7.219, 16.968], [4.648, 7.221, 20.254], [-0.022, -0.034, 14.957], [2.294, 0.833, 14.957], [0.488, 2.364, 14.967], [-1.349, 3.995, 14.952], [4.62, 1.6, 14.96], [2.788, 3.238, 14.969], [0.878, 4.795, 14.971], [2.309, 4.533, 12.962], [-1.847, 5.333, 12.962], [-0.462, 1.333, 12.962], [4.157, 2.933, 12.962], [3.695, 0.533, 12.962], [1.847, 2.133, 12.962], [0.0, 3.733, 12.962], [1.386, 3.466, 10.962], [3.695, 4.266, 10.962], [5.08, 0.267, 10.962], [3.233, 1.867, 10.962], [-0.462, 5.066, 10.962], [0.924, 1.067, 10.962], [-0.924, 2.666, 10.962], [0.462, 2.4, 8.974], [2.771, 3.2, 8.974], [0.924, 4.8, 8.974], [2.309, 0.8, 8.974], [-1.386, 4.0, 8.974], [0.0, 0.0, 8.974], [4.619, 1.6, 8.974], [-0.462, 1.333, 7.0], [1.847, 2.133, 7.0], [0.0, 3.733, 7.0], [-1.847, 5.333, 7.0], [4.157, 2.933, 7.0], [2.309, 4.533, 7.0], [3.695, 0.533, 7.0]]}, "structure_after_dft": {"cell_A": [[6.466, 0.0, 0.0], [-3.233, 5.6, 0.0], [0.0, 0.0, 27.255]], "symbols": ["W", "S", "Se", "W", "S", "Se", "W", "S", "Se", "W", "S", "Se", "Ni", "Ni", "Ni", "Ni", "Ni", "Ni", "Ni", "Ni", "Ni", "Ni", "Ni", "Ni", "Ni", "Ni", "Ni", "Ni", "Ni", "Ni", "Ni", "Ni", "Ni", "Ni", "Ni", "Ni", "Ni", "Ni", "Ni", "Ni", "Ni", "Ni", "Ni", "Ni", "Ni", "Ni", "Ni"], "positions_A": [[3.005, 2.57, 18.625], [3.014, 4.453, 17.027], [3.025, 4.429, 20.325], [1.399, 5.333, 18.628], [1.403, 7.219, 17.137], [1.404, 7.221, 20.312], [6.276, 2.559, 18.626], [6.235, 4.4, 17.026], [6.246, 4.418, 20.325], [4.639, 5.354, 18.618], [4.665, 7.21, 17.026], [4.644, 7.214, 20.324], [-0.018, -0.035, 14.951], [2.292, 0.835, 14.948], [0.491, 2.366, 14.952], [-1.348, 4.001, 14.945], [4.622, 1.602, 14.991], [2.786, 3.239, 14.949], [0.879, 4.793, 14.955], [2.309, 4.533, 12.957], [-1.847, 5.333, 12.957], [-0.462, 1.333, 12.957], [4.157, 2.933, 12.957], [3.695, 0.533, 12.957], [1.847, 2.133, 12.957], [0.0, 3.733, 12.957], [1.386, 3.466, 10.952], [3.695, 4.266, 10.952], [5.08, 0.267, 10.952], [3.233, 1.867, 10.952], [-0.462, 5.066, 10.952], [0.924, 1.067, 10.952], [-0.924, 2.666, 10.952], [0.462, 2.4, 8.949], [2.771, 3.2, 8.949], [0.924, 4.8, 8.949], [2.309, 0.8, 8.949], [-1.386, 4.0, 8.949], [0.0, 0.0, 8.949], [4.619, 1.6, 8.949], [-0.462, 1.333, 6.963], [1.847, 2.133, 6.963], [0.0, 3.733, 6.963], [-1.847, 5.333, 6.963], [4.157, 2.933, 6.963], [2.309, 4.533, 6.963], [3.695, 0.533, 6.963]]}}, {"contact_thickness": "6 planes", "contact_strains": [-0.0029, -0.0029], "area_A2": 36.21, "weight": 0.5, "values": {"electron_barrier_eV": 0.72, "hole_barrier_eV": 1.21, "work_function_of_slab_underside_eV": 5.0, "vacuum_level_change_on_adding_sheet_eV": -0.973, "rigid_work_of_separation_J_per_m2": 1.225, "spacing_between_outer_planes_A": 2.083}, "largest_force_eV_per_A": 0.015, "structure_from_learned_potential": {"cell_A": [[6.466, 0.0, 0.0], [-3.233, 5.6, 0.0], [0.0, 0.0, 29.252]], "symbols": ["W", "S", "Se", "W", "S", "Se", "W", "S", "Se", "W", "S", "Se", "Ni", "Ni", "Ni", "Ni", "Ni", "Ni", "Ni", "Ni", "Ni", "Ni", "Ni", "Ni", "Ni", "Ni", "Ni", "Ni", "Ni", "Ni", "Ni", "Ni", "Ni", "Ni", "Ni", "Ni", "Ni", "Ni", "Ni", "Ni", "Ni", "Ni", "Ni", "Ni", "Ni", "Ni", "Ni", "Ni", "Ni", "Ni", "Ni", "Ni", "Ni", "Ni"], "positions_A": [[3.008, 2.574, 20.553], [3.013, 4.452, 18.968], [3.024, 4.432, 22.252], [1.398, 5.338, 20.555], [1.404, 7.223, 19.072], [1.406, 7.224, 22.239], [6.275, 2.56, 20.553], [6.238, 4.402, 18.967], [6.249, 4.419, 22.252], [4.639, 5.358, 20.544], [4.667, 7.218, 18.965], [4.646, 7.22, 22.252], [-0.023, -0.032, 16.956], [2.292, 0.834, 16.956], [0.487, 2.364, 16.965], [-1.35, 3.996, 16.95], [4.619, 1.6, 16.957], [2.787, 3.239, 16.967], [0.877, 4.796, 16.969], [2.309, 4.533, 14.961], [-1.847, 5.333, 14.961], [-0.462, 1.333, 14.961], [4.157, 2.933, 14.961], [3.695, 0.533, 14.961], [1.847, 2.133, 14.961], [0.0, 3.733, 14.961], [1.386, 3.466, 12.963], [3.695, 4.266, 12.963], [5.08, 0.267, 12.963], [3.233, 1.867, 12.963], [-0.462, 5.066, 12.963], [0.924, 1.067, 12.963], [-0.924, 2.666, 12.963], [0.462, 2.4, 10.963], [2.771, 3.2, 10.963], [0.924, 4.8, 10.963], [2.309, 0.8, 10.963], [-1.386, 4.0, 10.963], [0.0, 0.0, 10.963], [4.619, 1.6, 10.963], [-0.462, 1.333, 8.974], [1.847, 2.133, 8.974], [0.0, 3.733, 8.974], [-1.847, 5.333, 8.974], [4.157, 2.933, 8.974], [2.309, 4.533, 8.974], [3.695, 0.533, 8.974], [5.08, 0.267, 7.0], [0.924, 1.067, 7.0], [-0.924, 2.666, 7.0], [3.695, 4.266, 7.0], [3.233, 1.867, 7.0], [1.386, 3.466, 7.0], [-0.462, 5.066, 7.0]]}, "structure_after_dft": {"cell_A": [[6.466, 0.0, 0.0], [-3.233, 5.6, 0.0], [0.0, 0.0, 29.252]], "symbols": ["W", "S", "Se", "W", "S", "Se", "W", "S", "Se", "W", "S", "Se", "Ni", "Ni", "Ni", "Ni", "Ni", "Ni", "Ni", "Ni", "Ni", "Ni", "Ni", "Ni", "Ni", "Ni", "Ni", "Ni", "Ni", "Ni", "Ni", "Ni", "Ni", "Ni", "Ni", "Ni", "Ni", "Ni", "Ni", "Ni", "Ni", "Ni", "Ni", "Ni", "Ni", "Ni", "Ni", "Ni", "Ni", "Ni", "Ni", "Ni", "Ni", "Ni"], "positions_A": [[3.002, 2.567, 20.615], [3.011, 4.449, 19.015], [3.022, 4.426, 22.314], [1.396, 5.33, 20.617], [1.4, 7.216, 19.128], [1.401, 7.218, 22.302], [6.272, 2.556, 20.615], [6.232, 4.397, 19.014], [6.242, 4.415, 22.314], [4.635, 5.351, 20.607], [4.662, 7.208, 19.014], [4.64, 7.211, 22.313], [-0.017, -0.034, 16.954], [2.292, 0.834, 16.952], [0.491, 2.366, 16.958], [-1.348, 4.002, 16.95], [4.621, 1.602, 16.989], [2.787, 3.241, 16.956], [0.88, 4.794, 16.961], [2.309, 4.533, 14.96], [-1.847, 5.333, 14.96], [-0.462, 1.333, 14.96], [4.157, 2.933, 14.96], [3.695, 0.533, 14.96], [1.847, 2.133, 14.96], [0.0, 3.733, 14.96], [1.386, 3.466, 12.959], [3.695, 4.266, 12.959], [5.08, 0.267, 12.959], [3.233, 1.867, 12.959], [-0.462, 5.066, 12.959], [0.924, 1.067, 12.959], [-0.924, 2.666, 12.959], [0.462, 2.4, 10.952], [2.771, 3.2, 10.952], [0.924, 4.8, 10.952], [2.309, 0.8, 10.952], [-1.386, 4.0, 10.952], [0.0, 0.0, 10.952], [4.619, 1.6, 10.952], [-0.462, 1.333, 8.95], [1.847, 2.133, 8.95], [0.0, 3.733, 8.95], [-1.847, 5.333, 8.95], [4.157, 2.933, 8.95], [2.309, 4.533, 8.95], [3.695, 0.533, 8.95], [5.08, 0.267, 6.966], [0.924, 1.067, 6.966], [-0.924, 2.666, 6.966], [3.695, 4.266, 6.966], [3.233, 1.867, 6.966], [1.386, 3.466, 6.966], [-0.462, 5.066, 6.966]]}}], "notes_on_the_results": {"notes": ["the sheet is polar, so its ionisation energy and affinity are those of the side that faces the contact; on the free sheet's far side the vacuum level differs from that side's by −0.71 eV, in r²SCAN", "the sheet is chemically bound, by over 1 J/m², so mixed states may lie in its gap, and the barriers only say where the free sheet's edges would lie"]}, "run_times": ["starting structure from the learned potential PET-MAD, 2 runs (47 to 54 atoms): 29 to 61 s each on 16 vCPUs (AMD EPYC).", "r²SCAN+rVV10 relaxation in our DFT code (47 atoms): 2,763 s on 16 vCPUs (Intel Xeon).", "r²SCAN+rVV10 single point in our DFT code, 2 runs (47 to 54 atoms): 539 to 831 s each on 60 vCPUs (AMD EPYC).", "r²SCAN+rVV10 single points on the whole and its two parts in our DFT code (47 atoms): 957 s on 16 vCPUs (AMD EPYC).", "r²SCAN+rVV10 relaxation in our DFT code (54 atoms): 402 s on 60 vCPUs (AMD EPYC).", "r²SCAN+rVV10 single points on the whole and its two parts in our DFT code (54 atoms): 843 s on 60 vCPUs (AMD EPYC)."]}